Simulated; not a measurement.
{"formula": "Sr2InTeSe5", "space_group": "Cmc2_1", "property": "relaxed structure and formation energy", "method": {"name": "r²SCAN+rVV10", "program": "dft"}, "notes": ["A learned potential took the relaxation's first steps, and DFT finished it. No distortion of lower symmetry was looked for, except any that an order of spins or orbitals brings, so the crystal may be unstable against one.", "The values with spin–orbit coupling rest on a further run, with no atom moved. All the others leave it out.", "The hull is built from a list of measured and predicted phases of these elements, in the same method. Most of those were relaxed by a learned potential and then loosely by DFT, which in a few left the potential's cell as it was.", "The states at the Fermi level are averaged over about 0.1 eV.", "A label such as Sr1 counts that element's sites, in the structure's order.", "Our list of phases has no other structure of this formula, so none was compared."], "structure": {"cell": {"a": 4.427, "b": 18.115, "c": 12.673}, "sites": [["Sr", "4a", 0, 0.1054, 0], ["Sr", "4a", 0, 0.1326, 0.3739], ["In", "4a", 0, 0.4349, 0.2505], ["Te", "4a", 0, 0.2201, 0.6514], ["Se", "4a", 0, 0.0473, 0.637], ["Se", "4a", 0, 0.2797, 0.0376], ["Se", "4a", 0, 0.3114, 0.3542], ["Se", "4a", 0, 0.3609, 0.6864], ["Se", "4a", 0, 0.4858, 0.9187]], "relaxed_in": "r²SCAN+rVV10", "before_relaxation": {"source": "a calculated one from the Alexandria database", "space_group": "Cmc2_1", "cell": {"a": 4.472, "b": 18.435, "c": 12.751}, "sites": [["Sr", "4a", 0, 0.1055, 0], ["Sr", "4a", 0, 0.1311, 0.3751], ["In", "4a", 0, 0.433, 0.2465], ["Te", "4a", 0, 0.2208, 0.6527], ["Se", "4a", 0, 0.0508, 0.6308], ["Se", "4a", 0, 0.2766, 0.0346], ["Se", "4a", 0, 0.3099, 0.3515], ["Se", "4a", 0, 0.361, 0.6881], ["Se", "4a", 0, 0.4879, 0.9157]]}}, "values": {"formation_energy_eV_per_atom": -1.205, "energy_above_hull_meV_per_atom": 75, "cohesive_energy_eV_per_atom": 3.71, "band_gap_eV": 0.0, "states_at_fermi_level_per_eV_per_atom": 0.06, "unenhanced_sommerfeld_coefficient_mJ_per_K2_per_mol_of_atoms": 0.13, "density_g_per_cm3": 5.31, "volume_Å3_per_atom": 28.23, "magnetic_order": "none", "formation_energy_with_spin_orbit_eV_per_atom": -1.203, "band_gap_with_spin_orbit_eV": 0.0, "states_at_fermi_level_with_spin_orbit_per_eV_per_atom": 0.06, "dimensions_of_bonding": 3, "is_polar": true, "nearest_neighbours_Å": {"In–Se": 2.57, "Te–Se": 2.59, "Sr–Se": 3.13}, "neighbours": {"Sr1": "8 Se at 3.19 to 3.29 Å", "Sr2": "8 Se at 3.13 to 3.67 Å", "In": "4 Se (1 at 2.57, 1 at 2.59 and 2 at 2.66 Å) [InSe₄ tetrahedron, angles 94 to 113°]", "Te": "4 Se (1 at 2.59, 2 at 2.64 and 1 at 3.14 Å)", "Se1": "2 In at 2.66 Å (113° apart), 1 Te at 3.14 Å and 2 Sr at 3.27 and 3.67 Å", "Se2": "2 Te at 2.64 Å (114° apart) and 3 Sr (1 at 3.19 and 2 at 3.42 Å)", "Se3": "1 In at 2.59 Å and 3 Sr at 3.25 Å", "Se4": "1 Te at 2.59 Å and 4 Sr (2 at 3.25 and 2 at 3.29 Å)", "Se5": "1 In at 2.57 Å and 4 Sr (2 at 3.13 and 2 at 3.26 Å)"}, "shortest_distances_of_other_pairs_Å": {"Sr–Te": 3.86, "Sr–In": 3.93}, "lowest_mixture_of_other_formulas": [{"formula": "SrTeSe3", "space_group": "P2_12_12_1", "share_of_atoms": 0.417, "formation_energy_eV_per_atom": -0.992, "structure_is_by_analogy": true}, {"formula": "SrIn2Se4", "space_group": "Fddd", "share_of_atoms": 0.389, "formation_energy_eV_per_atom": -1.206, "structure_is_from": "the Materials Project"}, {"formula": "SrSe", "space_group": "Fm-3m", "share_of_atoms": 0.167, "formation_energy_eV_per_atom": -2.388, "structure_is_from": "the Materials Project"}, {"formula": "Te", "share_of_atoms": 0.028}], "energy_above_that_mixture_meV_per_atom": 75}, "notes_on_the_results": {"notes": ["Through its 8 Se, Sr1 shares faces with 3 Sr, edges with 3 Sr, 2 In and 2 Te, and corners with 4 Sr, 2 In and 1 Te. Through its 8 Se, Sr2 shares faces with 3 Sr and 1 Te, edges with 3 Sr, and corners with 4 Sr, 5 In and 4 Te. Through its 4 Se, In shares edges with 2 Sr, and corners with 7 Sr, 2 In (In–Se–In 113°) and 2 Te. Through its 4 Se, Te shares a face with 1 Sr, edges with 2 Sr, and corners with 5 Sr, 2 In and 2 Te (Te–Se–Te 114°).", "The formation energy is relative to fcc Sr (ferromagnetic in r²SCAN+rVV10, unlike the real metal; the moments lower that metal by about 8 meV per Sr atom), fcc In, trigonal Te and trigonal Se.", "No moments survive from a start with parallel spins."], "on_the_method": {"known_error": "On compounds with a large volume per atom in our tests, it missed measured formation enthalpies by 0.06 eV per atom and volumes by 1.7% on average. Its competing phases and elements may have used any of our builds. Put on one zero, their energies agreed within 0.13 meV per atom in nine of ten, but about one magnetic run in fifty ended in another state."}}, "run_times": {"relaxation_and_ground_state": ["The learned potential PET-MAD, first guess at the structure, which DFT may not use (18 atoms): 17 s on 4 vCPUs (AMD EPYC).", "r²SCAN+rVV10 single point (18 atoms, 20 k-points, spin-polarised): 34 s on 4 vCPUs (AMD EPYC).", "r²SCAN+rVV10 single point, 3 runs (18 atoms): from 13 s (80 k-points, light settings) to 23 s (180 k-points) on 16 vCPUs (AMD EPYC), summing to 51 s.", "r²SCAN+rVV10 relaxation (18 atoms, 80 k-points, 8 steps): 46 s on 16 vCPUs (AMD EPYC).", "r²SCAN+rVV10 single point with band energies (18 atoms, 120 k-points, bands at 99 k-points): 64 s on 16 vCPUs (AMD EPYC).", "r²SCAN+rVV10 single point with density of states (18 atoms, 60 k-points, 480-point k-mesh for the density of states): 39 s on 16 vCPUs (AMD EPYC).", "r²SCAN+rVV10+SOC single point with density of states (18 atoms, 60 k-points, 480-point k-mesh for the density of states): 2.2 min on 16 vCPUs (AMD EPYC).", "Together these used 91 vCPU-minutes."]}}